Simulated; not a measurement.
{"formula": "Y3Pd4In4", "space_group": "Immm", "property": "electric field gradients and quadrupole couplings", "method": {"name": "r²SCAN", "program": "our DFT code", "known_error": "In our tests on 74 crystals, 83 quadrupole couplings of various elements lay typically 10% from the measured ones, and within 25% four times in five, though small ones can be far off."}, "notes": ["The gradients are for atoms at rest. Vzz is the tensor's principal value of largest size. A coupling is the size of eQVzz/h, for the isotope's tabulated quadrupole moment Q (Stone, IAEA, INDC(NDS)-0833, 2021). A site's number counts its element's sites in the structure's order.", "Spin–orbit coupling is left out, which can move the gradients at and beside In. In our tests it moved some heavy elements' by next to nothing, and Bi's in Bi₂Se₃ by over half."], "caution": "Some of these results are doubtful; see the notes after them.", "values": {"sites": {"Y1": {"Vzz_1e21_V_per_m2": -3.58, "asymmetry": 0.6}, "Y2": {"Vzz_1e21_V_per_m2": -5.37, "asymmetry": 0.9}, "Pd1": {"Vzz_1e21_V_per_m2": 11.6, "asymmetry": 0.4, "isotope": "105Pd", "quadrupole_coupling_size_MHz": 184, "highest_NQR_line_MHz": 53.7}, "Pd2": {"Vzz_1e21_V_per_m2": -2.04, "asymmetry": 0.69, "isotope": "105Pd", "quadrupole_coupling_size_MHz": 32.5, "highest_NQR_line_MHz": 9.05}, "In": {"Vzz_1e21_V_per_m2": -9.62, "asymmetry": 0.26, "Vzz_axis": "at 47° to its shortest bond (to Pd)", "isotope": "115In", "quadrupole_coupling_size_MHz": 180, "highest_NQR_line_MHz": 29.8}}}, "structure": {"cell": {"a": 3.945, "b": 7.962, "c": 15.214}, "sites": [["Y", "2a", 0, 0, 0], ["Y", "4j", 0.5, 0, 0.3851], ["Pd", "4h", 0, 0.1911, 0.5], ["Pd", "4i", 0, 0, 0.2335], ["In", "8l", 0, 0.3036, 0.3313]], "relaxed_in": "r²SCAN", "starting_structure": "a guess, made by putting other elements into a known structure and scaling its cell"}, "ground_state": {"method": "r²SCAN", "program": "our DFT code", "energy_above_hull_meV_per_atom": 70, "magnetic_order": "none"}, "notes_on_the_results": {"notes": ["By Löwdin's projections, In's p orbital along the axis of Vzz holds 0.85 electrons, and the two across it 0.73 each on average. These counts move charge from anions to cations, so they compare only between sites with like neighbours, and to about 0.03 electron. In our tests an imbalance of under 0.2 electron followed the gradient poorly.", "The gradient at Pd1 and Pd2 is what is left of large parts that cancel. In our repeats of gradients over 0.3 × 10²¹ V/m² that passed our other checks, our DFT code's and VASP's sizes differed by over a quarter at 3 of 36 sites of Pd and 12 of 55 of Pt.", "At Y1, Y2, Pd1 and Pd2, a coarser mesh of k-points may change the gradient by up to a quarter, or by 0.04 × 10²¹ V/m² where it is small.", "Where the asymmetry is near 1, Vzz's sign and axis say little."]}, "run_times": {"this_property": ["Our DFT code, r²SCAN single point with electric field gradients (11 atoms, 1,024 k-points): 19 s on 16 vCPUs (AMD EPYC).", "Our DFT code, r²SCAN single point with electric field gradients (11 atoms, 400 k-points): 37 s on 4 vCPUs (AMD EPYC).", "Our DFT code, r²SCAN single point (11 atoms, 400 k-points): 49 s on 4 vCPUs (AMD EPYC).", "Together these used 11 vCPU-minutes."]}}